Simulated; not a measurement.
{"formula": "Sc2Co5Zn5", "space_group": "Pmmm", "property": "Bader charges", "method": {"name": "r²SCAN, with Bader's analysis of the density", "program": "our DFT code", "known_error": "In our tests on over 100 crystals, our DFT code's and VASP's mean charges of an element differed by 0.01 e in the median, and by about 0.3 e at most, in perchlorates, where our DFT code's match a calculation with all the electrons."}, "notes": ["Sites are numbered by element in the order of the structure's list, and are given only where an element's atoms differ by 0.05 e or more.", "A Bader charge is not an oxidation state: in a salt it's usually smaller, and in an alloy it also counts how the atoms share the space.", "Our own script averages the atoms' charges, and gives any maximum of the density on a bond between two like atoms of a non-metal or metalloid to those atoms.", "Electrons between the atoms, as in an electride, count as an atom's unless the density has a maximum there.", "The remaining notes are on the crystal's structure and ground state.", "r²SCAN puts the magnetic metals Cr, Fe and Co too low in energy beside many of their compounds, so one that has been made can seem unstable, most of all where that element is among its competing phases.", "r²SCAN can give a metal moments that are too large, or that the real one lacks, and can choose the wrong order."], "structure": {"cell": {"a": 4.081, "b": 4.843, "c": 8.596}, "sites": [["Sc", "1a", 0, 0, 0], ["Sc", "1g", 0, 0.5, 0.5], ["Co", "1d", 0.5, 0, 0.5], ["Co", "4v", 0.5, 0.2517, 0.2578], ["Zn", "1f", 0.5, 0.5, 0], ["Zn", "2q", 0, 0, 0.3302], ["Zn", "2r", 0, 0.5, 0.1771]], "relaxed_in": "r²SCAN", "starting_structure": "a calculated one from the Alexandria database"}, "values": {"mean_charges_e": {"Sc": 1.6, "Co": -0.37, "Zn": -0.27}, "charges_of_unlike_sites_e": {"Co1": -0.29, "Co2": -0.39, "Zn1": -0.22, "Zn2": -0.25, "Zn3": -0.31}, "mean_basin_volumes_Å3": {"Sc": 11.8, "Co": 14.9, "Zn": 14.4}}, "ground_state": {"method": "r²SCAN", "program": "our DFT code", "energy_above_hull_meV_per_atom": 94, "magnetic_order": "ferromagnetic"}, "run_times": {"this_property": ["Our DFT code, r²SCAN single point with Bader charges (12 atoms, 504 k-points, spin-polarised): 55 s on 16 vCPUs (Intel Xeon)."]}}